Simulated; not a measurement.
{"formula": "MgCoTeO6", "space_group": "P-31c", "property": "magnetic ordering temperature, exchange couplings and magnons", "method": {"name": "r²SCAN+U (U = 2.3 eV on Co) fit to collinear orders' energies, with a classical Monte Carlo", "program": "The DFT code and UppASD 6.0.2", "known_error": "On oxides and fluorides with a U it was mostly too low, and came within a quarter of the measured ordering temperature for 7 of 9 in our first test but only 1 of 11 in a second, where it gave 0.1 to 2 times the measured one, and it was far too high for a ferromagnetic iodide."}, "notes": ["These values belong to the calculated collinear order, which may well not be the real one, and another order would have others.", "The couplings are from the energies of collinear orders, with the relaxed crystal held. 11 runs were made, in cells of up to 36 atoms. The k-meshes have 24 to 75 points.", "The model leaves out anisotropy, which can hold a collinear order against a small gain.", "The Curie–Weiss temperature is much rougher than an ordering temperature, and can have the wrong sign where couplings compete.", "A coupling's neighbours are the number of such pairs that an atom of its first site has, on average.", "With the same couplings, quantum spins S would have mean-field and Curie–Weiss temperatures (S + 1)/S times as large as these classical ones.", "With a U the couplings and magnons may still be too strong. Classical spins order too low, which can hide that in the temperature.", "The values leave out spin–orbit coupling.", "The remaining notes are on the crystal's structure and ground state.", "In our tests on oxides, the gap in r²SCAN with a U missed measured ones by 0.5 eV on average, and was about as often too wide as too narrow.", "r²SCAN+U can choose the wrong magnetic order, or give one to a crystal that really has none."], "caution": "Some of these results are doubtful; see the notes after them.", "values": {"neel_temperature_K": null, "mean_field_temperature_K": null, "curie_weiss_temperature_K": -22, "model_keeps_the_order": false, "magnon_bandwidth_meV": null, "mean_spins_with_what_they_induce_μB": {"Co": 1.0}, "chief_couplings": [{"pair": "Co–Co", "distance_Å": 4.93, "neighbours": 6, "spins": "67% opposed", "J_meV": -1.0}, {"pair": "Co–Co", "distance_Å": 5.33, "neighbours": 6, "spins": "33% opposed", "J_meV": 0.08}, {"pair": "Co–Co", "distance_Å": 7.26, "neighbours": 6, "spins": "opposed", "J_meV": -0.02}, {"pair": "Co–Co", "distance_Å": 9.02, "neighbours": 2, "spins": "parallel", "J_meV": 0.0}]}, "structure": {"cell": {"a": 4.929, "c": 9.02}, "sites": [["Mg", "2b", 0, 0, 0], ["Co", "2c", "1/3", "2/3", 0.25], ["Te", "2d", "2/3", "1/3", 0.25], ["O", "12i", 0.0084, 0.3584, 0.1358]], "relaxed_in": "r²SCAN+U (U = 2.3 eV on Co)", "starting_structure": "a calculated one from the Alexandria database"}, "ground_state": {"method": "r²SCAN+U", "program": "dft", "energy_above_hull_meV_per_atom": 46, "magnetic_order": "antiferromagnetic"}, "notes_on_the_results": {"notes": ["They are fitted to E = −Σ J e·e over pairs of unit vectors, so a positive J favours parallel spins. There are 4 couplings, out to 9.0 Å, which take in those of longer bonds. The fit has no separate term for 3 bonds within that reach. The fit misses the energies by 0.00 meV per spin, where those energies span 4.3 meV per spin.", "All of one atom's couplings add up to: Co +2.26 meV. In such a sum each counts as positive where it favours this order. In the model, parallel spins lie 4.0 meV per spin above this order, with the structure held.", "Cooled in UppASD, the model ends in a spiral or canted state, 0.37 meV per spin below this order. That gain is 24.9% of the cooled state's energy. In that state the Co–Co pairs at 4.93 Å that are parallel in this order have a mean cosine of −0.50, and the Co–Co pairs at 4.93 Å that are opposed in this order have a mean cosine of −0.50.", "In a classical Monte Carlo (UppASD) the cooled state orders at 3.5 K, against 12 K in mean field. Since that state isn't the collinear order that was calculated, neither of its temperatures is given as a value. In one direction the order has next to no stiffness, so the Monte Carlo's figure depends much on the shape of the sample that was simulated, and isn't given as a value."]}, "run_times": {"this_property": ["r²SCAN+U single point, 9 runs (36 atoms, spin-polarised): from 11 s to 22 s (both of those: 24 k-points) on 16 vCPUs (AMD EPYC), summing to 2.3 min.", "r²SCAN+U single point, 2 runs (18 atoms, 75 k-points, spin-polarised): 14 to 20 s each on 4 vCPUs (AMD EPYC).", "UppASD, classical Heisenberg Monte Carlo temperature scan with the model's ground state (4 spins and 40 couplings per cell, supercells of some thousands of spins): 66 s on 16 vCPUs (AMD EPYC).", "Together these used 56 vCPU-minutes."]}}